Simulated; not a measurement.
{"material": "amorphous Y₀.₇Tb₀.₃O₁.₀₉N₀.₂₇ on 4H-SiC", "family": "amorphous insulators on GaN and silicon carbide", "design": {"channel": "4H-SiC", "host": "Y", "guest": "Tb", "share": 0.3, "nitrogen": 0.2}, "what": "one cell of amorphous Y₀.₇Tb₀.₃O₁.₀₉N₀.₂₇", "formula": "Tb12Y29N11O45", "method": "Quenched from the melt with the learned potential PET-MAD, which also gave the vibrations, and relaxed with its cell in r²SCAN (our DFT code). The gap with vibrations is from one snapshot, so its difference from the gap at rest is noisy. A gap is at Γ. It passes over one filled level for every 20 anions, and up to as many empty ones that are spread over fewer than ten atoms. The optical permittivity is from r²SCAN in VASP.", "check_against_measurements": {"summary": "Barriers for holes were compared with 18 photoemission values from three groups, mostly of simple oxides on GaN. A change of insulator within one group's values was 0.63 eV off, against 1.03 eV for predicting no change, but among the metal oxides alone it was hardly better than predicting no change. Barriers for electrons failed the same check (1.6 eV off, no better than no change), and oxynitrides, the interface's own dipole and the other properties are unchecked.", "properties": {"barrier for holes": {"bar": "missed, with an error in a change of 0.63 eV, where 0.5 was allowed and predicting no change gives 1.03", "least_change_taken_as_resolved": "0.65 eV"}}, "failed": {"barrier for electrons": "an error in a change of 1.63 eV, against a bar of 0.50 and 1.60 for predicting no change"}}, "known_limit": "Against 12 measured cases on GaN and SiC, ten of this method's conduction edges were within about 0.8 eV, as often high as low. MgO's was about 3 eV too low, and that of an oxide of Al and Ti 1.5 eV too high. So a change in the barrier for electrons between insulators was no better than predicting none. Where our DFT code holds a lanthanide's 4f shell in the core, it uses pslibrary's PAW files with an added f projector. That projector was set by agreement with VASP, so a repeat in VASP isn't wholly independent.", "caveats": ["The learned potential treated Tb as Y. DFT has Tb with its 4f shell in the core, so the edges leave out any 4f levels.", "By our own rule, a cell is partly crystallised if its cations' strongest Bragg peak is over half a perfect crystal's. Glassy ones have 0.15 to 0.4 of it, and some lie between.", "The hybrid's gaps of these glasses can miss those of real films by about 2 eV either way. Silica's is 9.9 eV against a measured 8.9 (Afanas'ev and Stesmans, 2000), and MgO's barriers on GaN are 2.3 eV for holes and 0.1 for electrons, against a measured 1.2 and 2.8 (Supardan and colleagues, 2019)."], "quench_ps": 14.1, "partly_crystallised": false, "density_g_cm3": 5.754, "optical_permittivity_zz": 4.279, "gap_ev": {"r2scan": 2.651, "hse06": 3.383, "dielectric_dependent_pbe0": 3.981, "dielectric_dependent_pbe0_with_vibrations": 3.783}, "cations": {"Tb": {"anions_around": 5.75, "median_bond_angstrom": 2.313}, "Y": {"anions_around": 5.586, "median_bond_angstrom": 2.302}}, "largest_force_left_ev_angstrom": 0.03, "structure_from_learned_potential": {"lattice_angstrom": [[11.555, 0.0, 0.0], [0.0, 11.555, 0.0], [0.0, 0.0, 11.555]], "sites_fractional": [["Tb", 0.7923, 0.1724, 0.1267], ["O", 0.2676, 0.7998, 0.2155], ["N", 0.0478, 0.6283, 0.4717], ["Y", 0.5946, 0.6862, 0.4186], ["Tb", 0.2101, 0.4823, 0.8946], ["Y", 0.7102, 0.4468, 0.2589], ["Y", 0.0875, 0.2236, 0.0917], ["Y", 0.9819, 0.9488, 0.1222], ["O", 0.2147, 0.1176, 0.9852], ["O", 0.4287, 0.7166, 0.8187], ["N", 0.3029, 0.5439, 0.0603], ["Y", 0.4925, 0.565, 0.0846], ["O", 0.7637, 0.2378, 0.9318], ["Y", 0.5512, 0.9732, 0.1215], ["N", 0.5343, 0.1497, 0.0174], ["Y", 0.7197, 0.5967, 0.8346], ["Y", 0.0795, 0.7837, 0.579], ["O", 0.4613, 0.7979, 0.4595], ["Tb", 0.5554, 0.0709, 0.6291], ["Y", 0.2671, 0.9699, 0.1274], ["O", 0.3858, 0.0841, 0.2301], ["O", 0.918, 0.1909, 0.4607], ["Y", 0.9056, 0.3251, 0.8451], ["O", 0.7108, 0.9284, 0.0055], ["Y", 0.5885, 0.3054, 0.9177], ["Tb", 0.2275, 0.4622, 0.2238], ["O", 0.6729, 0.9773, 0.7489], ["O", 0.7729, 0.7484, 0.4504], ["Y", 0.9361, 0.4965, 0.0818], ["Tb", 0.0829, 0.0396, 0.8521], ["Tb", 0.9076, 0.5418, 0.5824], ["O", 0.9293, 0.7101, 0.6866], ["Y", 0.9225, 0.6595, 0.3302], ["O", 0.1132, 0.0425, 0.2172], ["Tb", 0.7259, 0.1736, 0.421], ["Tb", 0.5092, 0.2319, 0.1916], ["O", 0.9486, 0.1613, 0.7672], ["Y", 0.9703, 0.3442, 0.3603], ["O", 0.2976, 0.5568, 0.3727], ["N", 0.4089, 0.9175, 0.9894], ["Y", 0.3914, 0.0931, 0.8975], ["O", 0.4111, 0.966, 0.7425], ["O", 0.1539, 0.8986, 0.7342], ["O", 0.0597, 0.5843, 0.1903], ["O", 0.3713, 0.3401, 0.2531], ["Y", 0.1789, 0.6994, 0.0899], ["Y", 0.4544, 0.4379, 0.3992], ["O", 0.6127, 0.6803, 0.983], ["O", 0.4865, 0.2192, 0.7692], ["N", 0.1129, 0.871, 0.9995], ["Y", 0.3373, 0.2766, 0.6616], ["O", 0.9434, 0.1017, 0.016], ["Y", 0.6441, 0.3992, 0.6445], ["O", 0.263, 0.6825, 0.5934], ["Y", 0.9926, 0.7576, 0.8612], ["Tb", 0.7927, 0.8574, 0.6293], ["N", 0.2875, 0.4542, 0.7188], ["N", 0.8122, 0.4515, 0.7314], ["O", 0.6906, 0.9989, 0.4972], ["O", 0.9403, 0.9101, 0.5113], ["N", 0.862, 0.3351, 0.1915], ["O", 0.5475, 0.5655, 0.2715], ["O", 0.2016, 0.1486, 0.7225], ["O", 0.6559, 0.2245, 0.5832], ["O", 0.1574, 0.6624, 0.8869], ["Y", 0.1962, 0.5086, 0.537], ["O", 0.6057, 0.3142, 0.3482], ["Tb", 0.2973, 0.7518, 0.4004], ["Tb", 0.0298, 0.0249, 0.3935], ["O", 0.6753, 0.7398, 0.7308], ["Y", 0.422, 0.5949, 0.6825], ["N", 0.1291, 0.3009, 0.2639], ["Y", 0.7591, 0.9133, 0.3392], ["O", 0.3078, 0.3453, 0.4881], ["O", 0.634, 0.827, 0.2298], ["O", 0.184, 0.8966, 0.4625], ["Y", 0.2776, 0.1989, 0.3589], ["O", 0.5872, 0.3973, 0.0895], ["O", 0.9168, 0.9246, 0.8148], ["Y", 0.792, 0.0478, 0.8714], ["O", 0.5695, 0.473, 0.8072], ["O", 0.1526, 0.1281, 0.4895], ["N", 0.0499, 0.3804, 0.9679], ["Y", 0.2695, 0.0014, 0.6014], ["O", 0.0351, 0.3935, 0.563], ["N", 0.549, 0.5318, 0.5409], ["Tb", 0.2833, 0.8197, 0.8528], ["O", 0.8761, 0.0511, 0.2643], ["O", 0.8922, 0.8154, 0.2205], ["Y", 0.0399, 0.2146, 0.6103], ["O", 0.8019, 0.5928, 0.1863], ["O", 0.8368, 0.4871, 0.4078], ["Y", 0.7482, 0.7492, 0.0948], ["O", 0.3959, 0.1231, 0.5345], ["O", 0.8705, 0.6475, 0.9595], ["Y", 0.5629, 0.8425, 0.8524], ["O", 0.6525, 0.098, 0.244]]}, "structure_after_r2scan": {"lattice_angstrom": [[11.652, 0.188, -0.194], [0.188, 11.637, 0.2], [-0.194, 0.2, 11.417]], "sites_fractional": [["Tb", 0.7909, 0.1724, 0.1251], ["O", 0.2622, 0.7992, 0.2163], ["N", 0.0474, 0.6297, 0.4736], ["Y", 0.5989, 0.6859, 0.4139], ["Tb", 0.2047, 0.4851, 0.8951], ["Y", 0.7097, 0.4461, 0.2533], ["Y", 0.0867, 0.221, 0.0952], ["Y", 0.9833, 0.9482, 0.1248], ["O", 0.2118, 0.1149, 0.9886], ["O", 0.4279, 0.712, 0.8213], ["N", 0.3017, 0.5446, 0.0594], ["Y", 0.4913, 0.568, 0.0769], ["O", 0.7536, 0.2351, 0.9255], ["Y", 0.5535, 0.9747, 0.1225], ["N", 0.5224, 0.1514, 0.017], ["Y", 0.7171, 0.5953, 0.8361], ["Y", 0.0789, 0.7834, 0.5763], ["O", 0.4664, 0.7959, 0.4565], ["Tb", 0.556, 0.0748, 0.6249], ["Y", 0.2695, 0.9708, 0.131], ["O", 0.3859, 0.0838, 0.2341], ["O", 0.9222, 0.1931, 0.4615], ["Y", 0.9013, 0.3206, 0.8508], ["O", 0.7121, 0.9345, 0.0076], ["Y", 0.5775, 0.3033, 0.9158], ["Tb", 0.2272, 0.4602, 0.2241], ["O", 0.669, 0.9735, 0.7502], ["O", 0.7766, 0.7401, 0.4542], ["Y", 0.9361, 0.498, 0.0798], ["Tb", 0.0817, 0.0371, 0.8553], ["Tb", 0.9064, 0.5458, 0.5824], ["O", 0.9336, 0.7136, 0.6848], ["Y", 0.9217, 0.6559, 0.3274], ["O", 0.1136, 0.0417, 0.2161], ["Tb", 0.7322, 0.1726, 0.423], ["Tb", 0.5079, 0.2299, 0.1944], ["O", 0.9494, 0.1649, 0.7671], ["Y", 0.9728, 0.3461, 0.3606], ["O", 0.2964, 0.56, 0.3701], ["N", 0.408, 0.9175, 0.993], ["Y", 0.3839, 0.0912, 0.8953], ["O", 0.4134, 0.9616, 0.744], ["O", 0.1533, 0.9013, 0.7317], ["O", 0.0579, 0.5836, 0.1893], ["O", 0.3716, 0.3372, 0.2588], ["Y", 0.1761, 0.6996, 0.0931], ["Y", 0.4576, 0.441, 0.3971], ["O", 0.6148, 0.6814, 0.9814], ["O", 0.4874, 0.2149, 0.7633], ["N", 0.1102, 0.8728, 0.9982], ["Y", 0.3338, 0.2762, 0.6621], ["O", 0.942, 0.1032, 0.0145], ["Y", 0.6486, 0.3974, 0.6461], ["O", 0.2641, 0.6805, 0.5931], ["Y", 0.9878, 0.7598, 0.8614], ["Tb", 0.7933, 0.8589, 0.6325], ["N", 0.2902, 0.4516, 0.7239], ["N", 0.8134, 0.454, 0.7337], ["O", 0.6945, 0.9982, 0.4986], ["O", 0.9358, 0.9071, 0.4964], ["N", 0.8614, 0.3331, 0.189], ["O", 0.5471, 0.5659, 0.2664], ["O", 0.2084, 0.1456, 0.7306], ["O", 0.6625, 0.223, 0.5867], ["O", 0.153, 0.6659, 0.8851], ["Y", 0.1982, 0.5105, 0.5363], ["O", 0.6102, 0.3156, 0.3477], ["Tb", 0.2997, 0.7529, 0.4049], ["Tb", 0.0339, 0.0308, 0.3945], ["O", 0.6754, 0.741, 0.7302], ["Y", 0.4249, 0.5889, 0.6876], ["N", 0.1284, 0.3009, 0.265], ["Y", 0.7697, 0.9113, 0.3435], ["O", 0.3106, 0.3498, 0.4873], ["O", 0.6412, 0.8257, 0.2334], ["O", 0.1841, 0.8994, 0.4651], ["Y", 0.2835, 0.1989, 0.3654], ["O", 0.5843, 0.3975, 0.0863], ["O", 0.9109, 0.9271, 0.8055], ["Y", 0.7875, 0.0477, 0.8683], ["O", 0.5704, 0.4735, 0.8045], ["O", 0.1546, 0.1326, 0.4952], ["N", 0.048, 0.3822, 0.9686], ["Y", 0.2698, 0.0011, 0.6049], ["O", 0.0387, 0.3951, 0.5626], ["N", 0.5488, 0.5306, 0.5405], ["Tb", 0.2816, 0.8159, 0.8569], ["O", 0.8789, 0.049, 0.2629], ["O", 0.893, 0.814, 0.217], ["Y", 0.043, 0.2182, 0.6144], ["O", 0.8017, 0.5905, 0.1829], ["O", 0.8386, 0.4866, 0.4057], ["Y", 0.7482, 0.7524, 0.0934], ["O", 0.391, 0.1231, 0.5319], ["O", 0.8689, 0.6511, 0.9581], ["Y", 0.5576, 0.8426, 0.8464], ["O", 0.6548, 0.0971, 0.2456]]}, "run_times": ["r²SCAN and HSE06 on the channel's crystal in our DFT code (8 atoms): 8 s on 16 vCPUs (Intel Xeon).", "melt, quench and vibrations of the glass with PET-MAD, 6 runs (97 atoms): 1,461 to 2,241 s each on 4 vCPUs (AMD EPYC).", "r²SCAN relaxation of the glass in our DFT code, 6 runs (97 atoms): 212 to 545 s each on 16 vCPUs (Intel Xeon).", "levels of the glass in our DFT code, once with HSE06 and twice with dielectric-dependent PBE0, 6 runs (97 atoms): 328 to 853 s each on 16 vCPUs (Intel Xeon).", "melt and quench of the insulator on the channel with PET-MAD, 10 runs (273 atoms): 645 to 2,312 s each on 16 vCPUs (AMD EPYC, Intel Xeon).", "r²SCAN relaxation of the stack in our DFT code, 10 runs (369 atoms): 229 to 642 s each on 16 vCPUs (Intel Xeon)."]}